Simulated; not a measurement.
{"formula": "YAl", "space_group": "Pbcm", "property": "orbital make-up of the electronic states", "method": {"name": "r²SCAN, with Löwdin's projections of the states", "program": "our DFT code", "known_error": "In our tests on 61 crystals, our DFT code and VASP agreed within 0.05 eV on a centre and 1 point on a share nine times in ten, but another choice of orbitals often changes a share by 10 to 60% of itself, and typically moves a centre by 0.1 eV, or by 0.3 for an early metal's d and 0.7 for a metal's p."}, "notes": ["Our DFT code projects the states on free atoms' orbitals, made orthogonal by Löwdin's method, and our own script averages over energy, so counts and shares are approximate.", "A shell's centre is the mean energy of the middle 80% of its filled states, over all its element's atoms, and its marks are the means around their 10% and 90% points. Its count includes its share of the bonds, so a formally empty shell has one too.", "Energies are from the Fermi level, and states are counted down to −17 eV. A shell may have gaps between its marks, so its centre is a mean and needn't be a level. Weight in a distant band can pull a mark far out, and the centre too.", "Densities of states are of both spins, and are converged to about 5%, except beside narrow peaks and in dips. Those at the Fermi level are averaged over about 0.1 eV, so beside a steep edge they take in its tail.", "The rest of the states lies in shells that aren't named, such as most elements' outer s, or in no orbital, as between the atoms. Most metals' empty p shells aren't projected on, so their neighbours' counts and shares take in part of that weight.", "The d shell of Y is wide enough to take in part of the neighbours' states, so its weight in the filled states and at the Fermi level can be too high."], "values": {"filled_shells": {"Y 4d": {"electrons_per_atom": 2.1, "centre_eV": -1.6, "lower_mark_eV": -4.6, "upper_mark_eV": -0.2}, "Al 3p": {"electrons_per_atom": 2.4, "centre_eV": -2.27, "lower_mark_eV": -5.5, "upper_mark_eV": -0.6}}, "states_at_the_fermi_level_per_eV_per_atom": 0.58, "mean_states_per_eV_per_atom_in_ranges_from_the_fermi_level": {"−1.5 to 0 eV": 0.73, "−0.3 to 0 eV": 0.66, "0 to 0.3 eV": 0.62, "0 to 1.5 eV": 0.74}, "shares_at_the_fermi_level_percent": {"Y 4d": 72, "Al 3p": 18, "the rest": 10}, "states_at_the_fermi_level_per_eV_per_atom_of_its_element": {"Y 4d": 0.83, "Al 3p": 0.21}}, "structure": {"cell": {"a": 5.846, "b": 11.43, "c": 5.638}, "sites": [["Y", "4d", 0.0997, 0.1666, 0.25], ["Y", "4d", 0.3368, 0.4841, 0.25], ["Al", "4c", 0.5685, 0.25, 0], ["Al", "4d", 0.1631, 0.9004, 0.25]], "relaxed_in": "r²SCAN", "starting_structure": "a calculated one from the Alexandria database"}, "ground_state": {"method": "r²SCAN", "program": "our DFT code", "energy_above_hull_meV_per_atom": 0, "magnetic_order": "none"}, "notes_on_the_results": {"notes": ["Within 1.5 eV of the Fermi level the density of states, per eV and atom and averaged over about 0.1 eV, is highest (1.07) at +0.65 eV. Within 1.5 eV of the Fermi level it is lowest (0.52) at −0.50 eV."]}, "run_times": {"this_property": ["Our DFT code, r²SCAN single point with density of states (16 atoms, 126 k-points, 792-point k-mesh for the density of states): 33 s on 16 vCPUs (AMD EPYC)."]}}